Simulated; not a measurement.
{"formula": "Sr2AuIn2", "space_group": "Amm2", "property": "orbital make-up of the electronic states", "method": {"name": "r²SCAN, with Löwdin's projections of the states", "program": "our DFT code", "known_error": "In our tests on 61 crystals, our DFT code and VASP agreed within 0.05 eV on a centre and 1 point on a share nine times in ten, but another choice of orbitals often changes a share by 10 to 60% of itself, and typically moves a centre by 0.1 eV, or by 0.3 for an early metal's d and 0.7 for a metal's p."}, "notes": ["Our DFT code projects the states on free atoms' orbitals, made orthogonal by Löwdin's method, and our own script averages over energy, so counts and shares are approximate.", "A shell's centre is the mean energy of the middle 80% of its filled states, over all its element's atoms, and its marks are the means around their 10% and 90% points. Its count includes its share of the bonds, so a formally empty shell has one too.", "Energies are from the Fermi level, and states are counted down to −12 eV, or −17 for In 5s and In 5p. A shell may have gaps between its marks, so its centre is a mean and needn't be a level. Weight in a distant band can pull a mark far out, and the centre too.", "Densities of states are of both spins, and are converged to about 5%, except beside narrow peaks and in dips. Those at the Fermi level are averaged over about 0.1 eV, so beside a steep edge they take in its tail.", "The rest of the states lies in shells that aren't named, such as most elements' outer s, or in no orbital, as between the atoms. Most metals' empty p shells aren't projected on, so their neighbours' counts and shares take in part of that weight.", "The empty d shell of Sr is projected on for the shares, and not for the counts.", "The d shell of Sr is wide enough to take in part of the neighbours' states, so its weight at the Fermi level can be too high.", "These states are calculated without spin–orbit coupling, which would split Au 5d and In 5p."], "values": {"filled_shells": {"Au 5d": {"electrons_per_atom": 9.8, "centre_eV": -4.58, "lower_mark_eV": -5.1, "upper_mark_eV": -4.0}, "In 5s": {"electrons_per_atom": 1.5, "centre_eV": -5.29, "lower_mark_eV": -7.0, "upper_mark_eV": -2.0}, "In 5p": {"electrons_per_atom": 2.7, "centre_eV": -1.65, "lower_mark_eV": -4.9, "upper_mark_eV": -0.3}}, "states_at_the_fermi_level_per_eV_per_atom": 0.45, "mean_states_per_eV_per_atom_in_ranges_from_the_fermi_level": {"−1.5 to 0 eV": 0.56, "−0.3 to 0 eV": 0.51, "0 to 0.3 eV": 0.4, "0 to 1.5 eV": 0.52}, "shares_at_the_fermi_level_percent": {"In 5p": 55, "Sr 4d": 33, "Au 5d": 3, "In 5s": 3, "the rest": 7}, "states_at_the_fermi_level_per_eV_per_atom_of_its_element": {"Sr 4d": 0.37, "Au 5d": 0.061, "In 5s": 0.03, "In 5p": 0.62}}, "structure": {"cell": {"a": 4.098, "b": 4.814, "c": 15.104}, "sites": [["Sr", "2a", 0, 0, 0], ["Sr", "2a", 0, 0, 0.2481], ["Au", "2b", 0.5, 0, 0.4237], ["In", "2b", 0.5, 0, 0.6188], ["In", "2b", 0.5, 0, 0.8233]], "relaxed_in": "r²SCAN", "starting_structure": "a calculated one from the Alexandria database"}, "ground_state": {"method": "r²SCAN", "program": "our DFT code", "energy_above_hull_meV_per_atom": 78, "magnetic_order": "none"}, "notes_on_the_results": {"notes": ["Within 1.5 eV of the Fermi level the density of states, per eV and atom and averaged over about 0.1 eV, is highest (0.74) at −0.65 eV. Within 1.5 eV of the Fermi level it is lowest (0.36) at −1.15 eV."]}, "run_times": {"this_property": ["Our DFT code, r²SCAN single point with density of states, 2 runs (5 atoms, 576 k-points, 3,136-point k-mesh for the density of states): 22 to 61 s each on 16 vCPUs.", "Of these, the runs added for the analysis of the shells (methods run: r²SCAN) used 5.9 vCPU-minutes.", "Of these, the runs added for the analysis of the Fermi level (methods run: r²SCAN) used 16 vCPU-minutes.", "A calculation may also rest on runs that weren't added for it."]}}